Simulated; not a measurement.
{"formula": "BaSrTi2O6", "space_group": "I4mm", "property": "piezoelectric response", "method": {"name": "r²SCAN, from the Berry phases and stresses of strained cells, the Born charges and the vibrations at Γ, at 0 K", "program": "dft", "known_error": "In our tests of r²SCAN on three crystals like wurtzite, d₃₃ was 2 to 20% from the measured one, and a soft crystal's coefficients, or those whose electrons' and atoms' parts largely cancel, can be much further off."}, "notes": ["The remaining notes are on the crystal's structure and ground state.", "The gap in r²SCAN is typically 20 to 30% too narrow, by our tests."], "structure": {"cell": {"a": 5.574, "c": 8.021}, "sites": [["Ba", "2a", 0, 0, 0], ["Sr", "2a", 0, 0, 0.4944], ["Ti", "4b", 0, 0.5, 0.2428], ["O", "4b", 0, 0.5, 0.0125], ["O", "8c", 0.2489, 0.2489, 0.2593]], "relaxed_in": "r²SCAN", "starting_structure": "an ordered model of a disordered alloy, made by putting other elements into a structure from the Materials Project or the Crystallography Open Database and relaxing it with the learned potential PET-OMat"}, "values": {"largest_longitudinal_e_C_per_m2": null, "largest_longitudinal_d_pC_per_N": null, "largest_shear_d_pC_per_N": null, "size_of_hydrostatic_d_pC_per_N": null, "largest_longitudinal_g_mV_m_per_N": null, "largest_thickness_coupling_k2_percent": null, "largest_shear_thickness_coupling_k2_percent": null, "largest_clamped_film_e31f_C_per_m2": null, "largest_harvesting_figure_GPa": null, "e_C_per_m2": null, "d_pC_per_N": null}, "ground_state": {"method": "r²SCAN", "program": "dft", "energy_above_hull_meV_per_atom": 10, "magnetic_order": "none"}, "notes_on_the_results": {"notes": ["No reliable coefficients were found. A vibration at Γ is imaginary, at 93i cm⁻¹, so in r²SCAN the crystal would distort, unless zero-point motion or heat holds it. The response to a strain is given only at a minimum. That vibration's kinetic energy is 59% O and 38% Ti. Moving the atoms along the vibration at 93i cm⁻¹ would lower the space group to Cm, or further, depending on how its components are combined."]}, "run_times": {"this_property": ["r²SCAN DFPT Γ-point phonons, permittivity and Born charges with their ground state (10 atoms, 5×5×5 k-mesh, 5×5×5 k-mesh for the density and further k-points of its own for the field's response): 17 s on 16 vCPUs (AMD EPYC)."]}}